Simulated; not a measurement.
{"formula": "Ni5Cr(PO4)6", "space_group": "R3", "property": "refractive index and optical absorption", "method": {"name": "r²SCAN+U by independent particles, moved to HSE06's gap, without excitons, local fields, phonons or spin–orbit coupling", "program": "dft", "known_error": "We have no test on magnets, and in our tests on 54 other crystals with direct gaps over 1.2 eV, it missed the refractive index measured below the gap by 3% on average."}, "notes": ["HSE06 can hold up moments and open a false gap in a compound that is really a metal, as many with one d electron or a mixed valence are.", "The onsets share the error of HSE06's gap. In our tests on 44 magnetic insulators of 3d metals, HSE06 missed the measured gap, mostly an edge of absorption, by 0.7 eV on average, and was usually too wide.", "The remaining notes are on the crystal's structure and ground state.", "In our tests on oxides, the gap in r²SCAN with a U missed measured ones by 0.5 eV on average, and was about as often too wide as too narrow.", "r²SCAN+U can choose the wrong magnetic order, or give one to a crystal that really has none."], "caution": "Some of these results are doubtful; see the notes after them.", "structure": {"cell": {"a": 8.473, "c": 20.234}, "sites": [["Ni", "3a", 0, 0, 0], ["Ni", "3a", 0, 0, 0.1401], ["Ni", "3a", 0, 0, 0.2799], ["Ni", "3a", 0, 0, 0.5042], ["Ni", "3a", 0, 0, 0.6425], ["Cr", "3a", 0, 0, 0.7841], ["P", "9b", 0.0032, 0.295, 0.8919], ["P", "9b", 0.0352, 0.6675, 0.0605], ["O", "9b", 0.0062, 0.8061, 0.4542], ["O", "9b", -0.0052, 0.8236, 0.0679], ["O", "9b", 0.0548, 0.2192, 0.9515], ["O", "9b", 0.0442, 0.2005, 0.5726], ["O", "9b", 0.1373, 0.676, 0.9972], ["O", "9b", 0.1515, 0.4754, 0.4961], ["O", "9b", 0.1563, 0.4885, 0.8775], ["O", "9b", 0.1768, 0.6876, 0.3859]], "relaxed_in": "r²SCAN+U (U = 2.4 eV on Ni and 1 eV on Cr)", "starting_structure": "a calculated one from the Materials Project"}, "values": {"refractive_index_at_long_wavelengths": 3.22, "electronic_permittivity": 10.4, "refractive_index_at_589_nm": 0.97, "refractive_index_at_589_nm_by_polarisation": {"across c": 0.99, "along c": 1.0}, "birefringence_at_long_wavelengths": 0.288, "birefringence_at_589_nm": 0.014, "abbe_number": null, "onset_of_direct_absorption_at_1_per_μm_eV": 0.64, "onset_above_band_gap_eV": 0.01, "onset_of_direct_absorption_at_10_per_μm_eV": 0.72, "direct_absorption_at_589_nm_per_μm": 18, "efficiency_of_an_ideal_solar_cell_0.5_μm_thick_by_direct_absorption_percent": 20.2}, "ground_state": {"method": "r²SCAN+U", "program": "dft", "energy_above_hull_meV_per_atom": 131, "magnetic_order": "antiferromagnetic"}, "notes_on_the_results": {"notes": ["Every transition is moved up by 0.34 eV, which makes the least direct gap 0.64 eV, as in HSE06. That is also its band gap, to within 0.02 eV.", "The transition across r²SCAN+U's least direct gap is forbidden or nearly so: its Kane energy 2|p|²/m is under 0.01 eV. No transition at that point up to 3.0 eV higher has a mean Kane energy of 1 eV. But absorption is strong just above that gap, so the transition across the least direct gap doesn't describe the edge.", "Some polarisation reaches 1 per μm at 0.64 eV, and at 0.77 eV all of them do, a spread of 0.13 eV. By axis, it is first reached at 0.64 eV across c and 0.77 eV along c.", "Up to 8 eV, the mean ε₂, smoothed by 0.1 eV, has peaks of 18 at 1.0 eV, 1.3 at 4.0 eV and 1.5 at 5.4 eV.", "Light of 589 nm lies above the direct gap, so the index there is the real part of a complex one, which we haven't tested and which can change fast with the wavelength. The mean index rises by 0.1742 from 656 to 486 nm, for an Abbe number of -0.2, which doesn't count, since the crystal absorbs at or near those wavelengths.", "Sunlight (AM1.5G) offers 61.3 mA/cm² above the band gap of 0.63 eV, of which a film 500 nm thick on a mirror, with no reflection at its front, absorbs 61.1. With only the radiative loss of a perfect absorber with that gap, a film's efficiency would be 20.2%. That is as uncertain as the absorption near the edge.", "The shift exceeds the gap that it corrects, so the strength of the absorption near the edge is uncertain. Where that absorption is strong, the index is uncertain too, even at long wavelengths. In a magnet one shift for all transitions is crude, and those within an ion's own shell, which colour many such crystals, are missing."]}, "run_times": {"this_property": ["HSE06 single point with band energies, 3 runs (72 atoms, 4 k-points, spin-polarised): from 4.0 min (bands at 4 k-points) to 15 min (bands at 14 k-points) on 32 vCPUs (Intel Xeon), summing to 24 min.", "PBEsol+U single point, 4 runs (72 atoms, 4 k-points, spin-polarised): 29 to 54 s each on 4 vCPUs (Intel Xeon), summing to 3.0 min.", "PBEsol+U search for the lowest filling of the orbitals (72 atoms, 4 k-points, spin-polarised, light settings): 5.3 min on 16 vCPUs (Intel Xeon).", "r²SCAN+U single point with independent-particle optics (72 atoms, 49 k-points, 529 bands, k·p interpolation between the k-points, spin-polarised): 4.3 min on 16 vCPUs (AMD EPYC).", "r²SCAN+U single point with independent-particle optics (72 atoms, 49 k-points, 1 k-point for the optics, 140 empty bands, spin-polarised): 15 min on 16 vCPUs (Intel Xeon).", "Together these used 20 vCPU-hours."]}}